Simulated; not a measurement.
{"formula": "TmRu4B4", "space_group": "I4_1/acd", "property": "Bader charges", "method": {"name": "r²SCAN, with Bader's analysis of the density", "program": "our DFT code", "known_error": "In our tests on ten compounds of lanthanides with 4f in the core, our DFT code's charge on the lanthanide was 0.03 to 0.08 e higher than VASP's, and no other element's differed by more."}, "notes": ["A Bader charge is not an oxidation state: in a salt it's usually smaller, and in an alloy it also counts how the atoms share the space.", "Our own script averages the atoms' charges, and gives any maximum of the density on a bond between two like atoms of a non-metal or metalloid to those atoms.", "Electrons between the atoms, as in an electride, count as an atom's unless the density has a maximum there.", "The remaining notes are on the crystal's structure and ground state.", "Tm is calculated as trivalent, with its 4f electrons held in the core, so their moment and levels are left out. Its PAW file is pslibrary's, regenerated with an added f projector that was set by agreement with VASP."], "caution": "The crystal's structure or ground state is in some doubt; see the notes after the results.", "structure": {"origin_choice": 2, "cell": {"a": 7.414, "c": 14.953}, "sites": [["Tm", "8b", 0, 0.25, 0.125], ["Ru", "32g", 0.1151, 0.1004, 0.4366], ["B", "32g", 0.1398, 0.0824, 0.2937]], "relaxed_in": "r²SCAN", "starting_structure": "a calculated one from the Materials Project"}, "values": {"mean_charges_e": {"Tm": 1.75, "Ru": -0.2, "B": -0.24}, "mean_basin_volumes_Å3": {"Tm": 13.3, "Ru": 14.6, "B": 7.8}}, "ground_state": {"method": "r²SCAN", "program": "our DFT code", "energy_above_hull_meV_per_atom": 0, "magnetic_order_without_4f_moments": "none"}, "notes_on_the_results": {"notes": ["The remaining notes are on the crystal's structure and ground state.", "Learned potentials relaxed some other structures of this formula and put them higher, and DFT didn't calculate them, so one may still be lower."]}, "run_times": {"this_property": ["Our DFT code, r²SCAN single point with Bader charges (36 atoms, 245 k-points): 51 s on 16 vCPUs (AMD EPYC)."]}}